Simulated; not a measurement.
{"formula": "BaRhCu2", "space_group": "R3m", "property": "plasma frequency and Fermi velocity", "method": {"name": "r²SCAN", "program": "The DFT code and BoltzTraP2 26.3.1", "known_error": "In our tests on 28 metals, its plasma frequencies missed the measured ones by 13% in the median and were mostly too high, most of all in the magnets Fe and FeSn, at 1.7 and 2.6 times the measured."}, "notes": ["BoltzTraP2 interpolated the bands from 264 irreducible k-points. The sums over the Fermi surface are at 300 K, without spin–orbit coupling. The plasma frequency is Drude's, unscreened. All electrons are taken to have one mean free path λ, which isn't calculated. Correlations that make electrons heavier are left out."], "structure": {"cell": {"a": 4.318, "c": 16.189}, "sites": [["Ba", "3a", 0, 0, 0], ["Rh", "3a", 0, 0, 0.1816], ["Cu", "3a", 0, 0, 0.5025], ["Cu", "3a", 0, 0, 0.8173]], "relaxed_in": "r²SCAN", "starting_structure": "a calculated one from the Alexandria database"}, "values": {"plasma_frequency_eV": 4.33, "rms_fermi_velocity_1e5_m_per_s": 5.97, "resistivity_times_mean_free_path_1e-16_ohm_m2": 15.9, "lowest_plasma_frequency_eV": 2.33, "highest_plasma_frequency_eV": 5.05, "resistivity_times_mean_free_path_along_best_axis_1e-16_ohm_m2": 11.6, "resistivity_times_mean_free_path_along_worst_axis_1e-16_ohm_m2": 57.3}, "ground_state": {"method": "r²SCAN", "program": "dft", "energy_above_hull_meV_per_atom": 0, "magnetic_order": "none"}, "notes_on_the_results": {"notes": ["The plasma frequency is 5.05 eV in the ab plane and 2.33 along c, with a root mean square of 4.33. On their own k-mesh, these sums have 0.44 states per eV and atom at the Fermi level.", "The resistivity times λ is 11.6 × 10⁻¹⁶ Ω m² in the ab plane and 57.3 along c, with a harmonic mean of 15.9."]}, "run_times": {"this_property": ["r²SCAN single point with band energies, 3 runs (4 atoms, 675 k-points): from 13 s (bands at 111 k-points) to 29 s (bands at 320 k-points) on 4 vCPUs (AMD EPYC), summing to 61 s.", "BoltzTraP2, band interpolation and Boltzmann transport, 2 runs (4 atoms, 3 bands): 5 s (264 irreducible k-points) and 6 s (111 irreducible k-points) on 4 vCPUs (AMD EPYC).", "Together these used 4.8 vCPU-minutes."]}}